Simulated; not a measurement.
{"formula": "TlBr", "space_group": "Pm-3m", "property": "refractive index and optical absorption", "method": {"name": "r²SCAN with spin–orbit coupling, by independent particles, with the shift that would give HSE06's gap without the coupling, and without excitons, local fields or phonons", "program": "dft", "known_error": "In our tests it missed 15 measured gaps of compounds of Tl, Pb or Bi by 0.4 eV on average, mostly too low, and eight refractive indices were 4% too high."}, "notes": ["Each transition is smeared by 0.1 eV, which limits how well an onset is placed.", "In our tests on five halides of Tl or Pb, HSE06's gap with the coupling was 0.4 to 1.0 eV narrower than the measured one.", "The remaining notes are on the crystal's structure and ground state.", "Without spin–orbit coupling, the gap in r²SCAN+rVV10 of a halide of Tl or Pb is typically about 10% too narrow.", "With spin–orbit coupling a gap in r²SCAN+rVV10 is usually too narrow, so it needn't be nearer the real one than the gap without."], "caution": "Some of these results are doubtful; see the notes after them.", "values": {"refractive_index_at_long_wavelengths": 2.45, "electronic_permittivity": 6.01, "refractive_index_at_589_nm": 2.69, "abbe_number": null, "onset_of_direct_absorption_at_1_per_μm_eV": 2.27, "onset_above_band_gap_eV": 0.57, "onset_of_direct_absorption_at_10_per_μm_eV": 3.28, "direct_absorption_at_589_nm_per_μm": 0, "efficiency_of_an_ideal_solar_cell_0.5_μm_thick_by_direct_absorption_percent": 11.6}, "measured": ["The measured band gap is 2.63 eV, an indirect gap, as the indirect exciton's energy, at an unstated temperature, from luminescence excitation spectra, on a single crystal, taken here to be of the form with space group Pm-3m (Shimizu et al., Journal of the Physical Society of Japan, 1974).", "The measured electronic permittivity is 5.64, at 2 K (quoted by Du and Singh, arXiv:1001.5458, 2010).", "The measured refractive index is 2.35, for light of 750 nm (quoted by Ballard et al., University of Michigan Report 2389-11-S, 1959).", "A measured gap includes the effects of vibrations and of spin–orbit coupling, which usually narrow it, and an optical one is lower again by the exciton's binding. Where the gap is indirect, a value that isn't said to be direct or indirect may be the lowest direct gap.", "An index that is measured with visible or near-infrared light lies above its long-wavelength limit, and the more so the nearer the light is to the gap.", "Measured: electronic permittivity 5.4 (table mostly at 300 K).", "Measured: electronic permittivity 5.4 (from n squared).", "Measured: refractive index 2.384 (CsCl type, at 650 nm).", "Measured: refractive index 2.4 (298 K).", "Measured: refractive index 2.35 (at 5000 nm)."], "structure": {"cell": {"a": 3.946}, "sites": [["Tl", "1a", 0, 0, 0], ["Br", "1b", 0.5, 0.5, 0.5]], "relaxed_in": "r²SCAN+rVV10", "starting_structure": "a measured one from the Crystallography Open Database"}, "ground_state": {"method": "r²SCAN+rVV10", "program": "dft", "energy_above_hull_meV_per_atom": 0, "magnetic_order": "none"}, "notes_on_the_results": {"notes": ["Every transition is moved up by 0.23 eV, which without the coupling would make the least direct gap 2.46 eV, as in HSE06. The coupling narrows r²SCAN's least direct gap by 0.22 eV, to 2.01 eV, which the shift makes 2.24 eV. It narrows r²SCAN's band gap by 0.76 eV, and the same change turns the 2.46 eV in HSE06 into 1.70 eV.", "Up to 9 eV, the mean ε₂, smoothed by 0.1 eV, has peaks of 12 at 4.8 eV and 10 at 6.0 eV.", "The index rises by 0.1909 from 656 to 486 nm, for an Abbe number of 8.9, which doesn't count, since the crystal absorbs at or near those wavelengths.", "Sunlight (AM1.5G) offers 22.5 mA/cm² above the band gap of 1.70 eV, of which a film 500 nm thick on a mirror, with no reflection at its front, absorbs 9.2 by direct transitions. With only the radiative loss of a perfect absorber with that gap, a film's efficiency would be 11.6%. With so indirect a gap a real film also absorbs with a phonon's help, as silicon does, and could be far more efficient.", "Without the coupling, by the same functional and shift, absorption would reach 1 per μm at 2.50 eV, which is 0.04 eV above its band gap of 2.46 eV; the index at 589 nm would be 2.57; a film's efficiency would be 12.0%."]}, "run_times": {"this_property": ["r²SCAN single point, 2 runs (2 atoms): 6 s (128 k-points) and 6 s (686 k-points) on 4 vCPUs (Intel Xeon).", "r²SCAN single point with band energies, 2 runs (2 atoms, 128 k-points): 3 s (bands at 6 k-points) and 8 s (bands at 45 k-points) on 4 vCPUs (Intel Xeon).", "HSE06 single point with band energies (2 atoms, 128 k-points, bands at 1 k-point): 5 s on 16 vCPUs (Intel Xeon).", "r²SCAN+SOC single point with band energies (2 atoms, 128 k-points, with a search for the band edges over many further k-points): 6 s on 4 vCPUs (Intel Xeon).", "r²SCAN+SOC single point with independent-particle optics (2 atoms, 256 k-points, 55,296-point k-mesh for the optics, 24 empty bands): 2.5 min on 16 vCPUs (Intel Xeon).", "r²SCAN single point with independent-particle optics, 2 runs (2 atoms, 256 k-points, 12 empty bands): 7 s (k·p interpolation between the k-points) and 63 s (55,296-point k-mesh for the optics) on 4 vCPUs (Intel Xeon).", "Together these used 47 vCPU-minutes."]}}